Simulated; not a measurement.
{"formula": "Bi2Cu2O2TeS", "space_group": "P4mm", "property": "surface energy and band edges", "of": {"face": "(1 0 1)", "terminations": ["Bi, with O at 0.47 Å beneath it as cut", "Bi, with Cu at 0.35 Å beneath it as cut"]}, "method": {"name": "r²SCAN on a slab, with HSE06 for the band edges that are marked so", "program": "dft", "known_error": "We haven't tested such a face's values against measurement."}, "notes": ["The surface stress is rough: in our test on one face of a metal, it went from 0.8 to 1.9 N/m with the mesh and the thickness.", "The cut breaks 5.1 Bi–O (2.30 to 2.37 Å), 5.1 Bi–Te (3.34 Å), 2.5 Cu–S (2.34 Å) and 2.5 Cu–Te (2.71 Å) bonds per nm², besides 5.1 Bi–S (3.28 Å) and 5.1 Cu–Cu (2.79 Å) contacts, for the two new faces together.", "The slab's two sides differ, so its energy and stress are their means, and any pair of numbers is in the order of the terminations.", "The slab is bare and stoichiometric. A learned potential (PET-OMat) chose its cut and starting positions, from which r²SCAN relaxed it, with its middle held. A reconstruction may have been missed.", "The remaining notes are on the crystal's structure and ground state.", "r²SCAN binds monovalent Cu in oxides too weakly against divalent Cu and the metal, by about 0.1 eV for each Cu atom in our test against measurement. So it makes Cu₂O unstable against CuO and Cu, though the real one is stable.", "The ground state's two gaps alone don't show whether spin–orbit coupling has inverted the bands.", "r²SCAN puts Cu's and Ag's filled d levels too high, so such a compound's gap is typically 0.6 to 1.1 eV too narrow, and can close.", "With spin–orbit coupling a gap in r²SCAN is usually too narrow, unless the bands are inverted, so it needn't be nearer the real one than the gap without."], "caution": "Some of these results are doubtful; see the notes after them.", "structure": {"cell": {"a": 3.95, "c": 9.153}, "sites": [["Bi", "1a", 0, 0, 0], ["Bi", "1b", 0.5, 0.5, 0.2714], ["Cu", "2c", 0.5, 0, 0.6741], ["O", "2c", 0.5, 0, 0.1291], ["Te", "1a", 0, 0, 0.4708], ["S", "1b", 0.5, 0.5, 0.8112]], "relaxed_in": "r²SCAN", "starting_structure": "a calculated one from the Open Quantum Materials Database", "slab": {"atoms": 40, "thickness_A": 18.1, "surface_cell": {"a": 3.95, "b": 9.97, "gamma": 90.0}}}, "values": {"mean_surface_energy_J_per_m2": 0.45, "ionisation_energy_eV": null, "electron_affinity_eV": null, "mean_tensile_surface_stress_averaged_over_directions_N_per_m": 0.4, "outer_atoms_move_out_from_slab_middle_A": [{"Bi": -0.25}, {"Bi": -0.18}]}, "ground_state": {"method": "r²SCAN", "program": "dft", "energy_above_hull_meV_per_atom": 20, "magnetic_order": "none"}, "notes_on_the_results": {"notes": ["Once relaxed, the slab seems to have an electric field inside, which tilts its levels from one face to the other. So its levels are unreliable, and aren't given as values.", "The slab has no gap, because its faces have states of their own or charge passes between them. Moments or a larger reconstruction could open a gap and lower the energy.", "The surface stress isn't converged with thickness: a thinner slab gives 0.6 N/m.", "The values leave out spin–orbit coupling, which takes the crystal's gap from 0.28 to 0.05 eV, and can move both band edges. If it inverts the bands, the real face may have states that cross the gap.", "Another cut of this face gives 0.55 J/m², as the mean of its two sides."]}, "run_times": {"this_property": ["The learned potential PET-OMat, first guess at the structure, which DFT may not use (8 atoms): 6 s on 4 vCPUs (AMD EPYC).", "The learned potential PET-OMat, screening and relaxations of candidate slabs, 3 runs (at most 128 atoms): from 20 s (1 face) to 3.7 min (13 faces) on 16 vCPUs (AMD EPYC), summing to 4.9 min.", "r²SCAN single point, 14 runs (cell with vacuum): from 25 s (24 atoms, 32 k-points) to 5.7 min (40 atoms, 84 k-points) on 16 vCPUs, summing to 28 min.", "r²SCAN single point, 10 runs: from 24 s (8 atoms, 240 k-points) to 2.3 min (8 atoms, 1,512 k-points) on 4 vCPUs (Intel Xeon), summing to 9.4 min.", "r²SCAN relaxation in a fixed cell, 12 runs (cell with vacuum): from 39 s (32 atoms, 12 k-points, 6 steps) to 3.1 min (48 atoms, 30 k-points, 7 steps) on 16 vCPUs, summing to 14 min.", "r²SCAN single point with band energies, 2 runs (bands at 21 k-points, cell with vacuum): 82 s (40 atoms, 84 k-points) and 3.2 min (48 atoms, 70 k-points) on 16 vCPUs.", "r²SCAN single point with band energies, 2 runs (8 atoms, bands at 1 k-point): 10 s (147 k-points) and 13 s (128 k-points) on 4 vCPUs (Intel Xeon).", "HSE06 single point with band energies (8 atoms, 147 k-points, bands at 4 k-points): 27 s on 16 vCPUs (Intel Xeon).", "HSE06 single point (8 atoms, 147 k-points): 44 s on 16 vCPUs (AMD EPYC).", "HSE06 single point with band energies (8 atoms, 147 k-points, bands at 5 k-points): 43 s on 16 vCPUs (AMD EPYC).", "HSE06 single point, 4 runs (cell with vacuum): from 80 s to 2.1 min (both of those: 24 atoms, 18 k-points) on 16 vCPUs, summing to 7.2 min.", "Together these used 17 vCPU-hours.", "These runs were for 4 cuts of its faces together."]}}